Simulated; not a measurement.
{"material": "amorphous Al₆₅Zr₂₄Si₁₁ oxide", "nominal_atomic_percent": {"Al": 24.3, "O": 62.62, "Si": 4.11, "Zr": 8.97}, "how_its_cells_were_made": "The learned potential PET-MAD-S 1.6 cooled 6 melts of about 99 atoms (starting temperature 3400 to 3900 K) at 74 to 87 K/ps, with its pressure corrected to DFT's, to 45% of their starting temperature, and then to 300 K in a few ps. VASP, in r²SCAN+rVV10 without spin, then relaxed each glass's atoms and volume at 0 K. Springs kept the hot anions from pairing. So fast a quench leaves more disorder than a real glass has, and the composition may really crystallise or unmix.", "cell": "Number 2 of 6. One cell's values scatter about the glass's.", "atoms_in_the_cell": {"Al": 24, "O": 62, "Si": 4, "Zr": 9}, "structure": {"method": "A learned potential's quench, last relaxed in r²SCAN+rVV10 by our DFT code.", "cubic_cell_side_angstrom": 10.564, "positions_angstrom": {"Al": [[0.04, 7.62, 1.91], [0.87, 2.29, 0.2], [10.24, 0.7, 2.88], [2.72, 6.64, 3.21], [5.97, 7.67, 8.06], [8.09, 6.92, 3.87], [6.31, 4.05, 2.06], [6.38, 1.87, 0.33], [9.27, 5.33, 1.32], [1.34, 4.86, 1.75], [3.53, 0.61, 9.75], [1.13, 4.09, 4.69], [9.72, 4.23, 8.95], [9.06, 1.21, 9.31], [6.87, 2.72, 7.45], [3.31, 8.06, 9.3], [9.24, 3.53, 3.29], [4.73, 3.48, 9.27], [0.82, 6.58, 7.73], [2.3, 4.82, 9.46], [8.93, 5.18, 6.08], [6.99, 5.04, 9.68], [5.01, 1.16, 3.05], [8.49, 9.81, 0.87]], "O": [[7.49, 8.46, 7.7], [8.77, 4.11, 7.47], [1.7, 3.87, 0.31], [8.91, 10.08, 2.58], [2.02, 1.58, 9.64], [7.88, 0.85, 0.07], [6.27, 6.51, 9.29], [10.14, 8.84, 0.63], [7.11, 8.81, 0.72], [4.86, 1.87, 9.95], [10.01, 2.65, 9.7], [6.02, 9.47, 5.58], [5.69, 5.69, 1.56], [8.6, 0.04, 5.74], [3.23, 3.72, 8.31], [9.88, 4.06, 4.94], [9.17, 1.85, 3.78], [0.25, 1.19, 1.36], [3.3, 0.48, 7.97], [9.96, 10.3, 9.17], [1.35, 2.59, 3.85], [8.85, 8.26, 4.8], [8.01, 4.4, 2.38], [3.47, 9.15, 5.34], [1.48, 5.29, 3.5], [8.2, 1.65, 7.88], [5.16, 6.82, 6.63], [4.28, 10.15, 0.41], [4.58, 8.76, 8.33], [3.3, 1.03, 2.97], [9.09, 6.81, 2.41], [6.2, 3.98, 8.42], [1.93, 9.11, 9.76], [6.58, 3.67, 0.23], [9.85, 6.54, 6.69], [7.23, 2.99, 5.7], [2.0, 4.05, 6.17], [2.99, 5.72, 1.71], [0.4, 6.19, 0.95], [4.05, 7.9, 2.92], [1.0, 0.07, 3.96], [1.27, 7.85, 3.18], [5.62, 1.51, 7.36], [5.33, 1.6, 4.73], [10.34, 3.99, 2.0], [0.69, 4.97, 8.6], [4.77, 3.9, 6.1], [7.73, 5.73, 5.01], [8.73, 5.11, 10.16], [10.51, 7.86, 8.66], [3.67, 6.17, 4.65], [0.47, 9.44, 6.49], [4.14, 7.45, 0.21], [6.67, 7.9, 3.53], [4.06, 4.83, 10.21], [5.63, 4.02, 3.67], [5.94, 2.17, 1.98], [2.6, 6.48, 8.67], [1.84, 6.95, 6.29], [5.9, 10.24, 2.89], [0.28, 1.91, 6.95], [2.81, 1.24, 5.62]], "Si": [[4.32, 5.94, 0.8], [2.18, 1.24, 4.09], [0.32, 9.06, 9.68], [5.71, 3.2, 5.01]], "Zr": [[9.16, 1.92, 5.98], [7.53, 9.78, 4.2], [5.0, 7.8, 4.78], [4.61, 0.17, 6.44], [5.29, 8.84, 1.45], [3.56, 5.46, 6.52], [9.2, 8.58, 6.86], [2.15, 2.14, 7.42], [1.56, 8.68, 5.15]]}}, "density": {"method": "The volume that VASP's r²SCAN+rVV10 gave after the learned potential's quench.", "known_error": "It was 4% from the measured density (root mean square) in 45 oxide glasses and dense films.", "g_per_cm3": 3.62}, "thermal_conductivity": {"method": "Calculated by the harmonic theory of Allen and Feldman, in r²SCAN+rVV10 without spin, by our plane-wave PAW DFT code. That relaxed the cell's atoms again at its volume, to 0.003 eV/Å, and found its force constants by perturbation theory, at 500 eV and Γ. They were interpolated to 4×4×4 wavevectors, with the long-ranged forces of the Born charges. A mode's diffusivity sums its couplings to the others by the heat flux, and we gave that sum's delta function a Gaussian's standard deviation of 1.4 meV, which is four spacings of the lower half of the modes. The modes have Bose–Einstein statistics, and the structure is frozen at every temperature. Anharmonicity, the long free paths of sound waves, any electrons' heat and a film's interfaces are left out.", "known_error": "It usually reads low, and it failed its check on films. For about 55 bulk oxide glasses at room temperature, it gave a median 0.8 of the measured value, and 0.65 to 1.1 for eight in ten. About a quarter of those were measured as diffusivities, which we multiplied by our own heat capacities. For 19 oxide and nitride films the median was 0.8 too, but that range was 0.5 to 1.6, and it predicted the changes between one laboratory's films no better than assuming none. In–Zn and In–Ga–Zn oxides read 0.45 to 0.75, and no oxide of Hf or Zr could be checked. Other temperatures are nearly unchecked, and the cold values can be much lower still, as Si₃N₄'s was at 100 K.", "at_300_k_w_per_m_k": 1.14, "along_x_y_and_z_at_300_k_w_per_m_k": [1.26, 1.05, 1.12], "by_temperature_w_per_m_k": {"100 K": 0.494, "150 K": 0.734, "200 K": 0.913, "250 K": 1.04, "300 K": 1.14, "400 K": 1.27, "500 K": 1.34, "600 K": 1.38}}, "dielectric_response": {"method": "Perturbation theory in r²SCAN+rVV10 by our DFT code, on a shifted 2×2×2 mesh, with the ions' part from the harmonic modes at Γ. One soft mode can dominate that part in a cell.", "known_error": "These weren't themselves checked against measurements. In 356 oxide cells both constants were a median 2% above those of a method in VASP, whose static constant erred by about 25% against measured oxides. That one was 1.6 to 1.8 times too high for five of nine films with much La or Zr, and only 0.4 to 0.6 of the four highest measured constants, those of Nb₂O₅, SrTa₂O₆, LaLuO₃ and a bismuth borate.", "electronic_dielectric_constant": 3.18, "static_dielectric_constant": 12.3, "mean_born_charges_e": {"Al": 2.83, "O": -2.0, "Si": 3.33, "Zr": 4.73}}, "run_times": ["r²SCAN+rVV10 relaxation, perturbation theory with a field and Allen–Feldman sums in our DFT code (99 atoms): 430 s on 16 vCPUs (AMD EPYC)."]}